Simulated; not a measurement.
{"formula": "Zr3TaCo8", "space_group": "R3m", "property": "magnetocrystalline anisotropy and orbital moments", "method": {"name": "r²SCAN with spin–orbit coupling, in the projected form, by second variation, summed by tetrahedra, without the spins' canting", "program": "dft", "known_error": "On 20 ferromagnetic metals in our tests, given their measured structures and orders, it had the measured easy direction for 16 and the anisotropy constant within a factor of two for 10, but another order can reverse its sign. r²SCAN has no unique form for spins that can tilt. On 60 random magnets with small cells, in the DFT code but with smearing, older PAW data and coarser k-meshes, the spin–orbit part in its multicollinear form, which we trust less, differed from the projected form's by a median of 21%, and had the other sign for 6."}, "notes": ["With so heavy an element, second variation can be a third off a self-consistent result.", "The anisotropy is for 0 K, and includes the dipolar energy. We haven't tested the orbital moments against measurements.", "An element's sites are numbered as they come in the structure.", "The remaining notes are on the crystal's structure and ground state.", "r²SCAN puts the magnetic metals Cr, Fe and Co too low in energy beside many of their compounds, so one that has been made can seem unstable, most of all where that element is among its competing phases.", "r²SCAN can give a metal moments that are too large, or that the real one lacks, and can choose the wrong order."], "caution": "Some of these results are doubtful; see the notes after them.", "values": {"anisotropy_constant_MJ_per_m3": -0.15, "anisotropy_energy_meV_per_magnetic_atom": -0.02, "easy_plane_at_right_angles_to": "c", "direction_is_clear_of_the_k_point_error": false, "spin_magnetisation_T": 0.65, "orbital_moments_μB": {"spins along c": {"Zr1": -0.047, "Zr2": -0.019, "Zr3": -0.019, "Ta": 0.065, "Co1": 0.114, "Co2": 0.096, "Co3": 0.081, "Co4": 0.07}, "spins along a": {"Zr1": -0.034, "Zr2": -0.015, "Zr3": -0.028, "Ta": 0.059, "Co1": 0.074, "Co2": 0.067, "Co3": 0.087, "Co4": 0.084}}}, "structure": {"cell": {"a": 4.877, "c": 23.876}, "sites": [["Zr", "3a", 0, 0, 0], ["Zr", "3a", 0, 0, 0.1266], ["Zr", "3a", 0, 0, 0.5047], ["Ta", "3a", 0, 0, 0.6292], ["Co", "3a", 0, 0, 0.3142], ["Co", "3a", 0, 0, 0.8145], ["Co", "9b", 0.1662, 0.8338, 0.8987], ["Co", "9b", 0.1673, 0.8327, 0.397]], "relaxed_in": "r²SCAN", "starting_structure": "a calculated one, made by putting other elements into a structure from the Materials Project or the Crystallography Open Database and relaxing it with the learned potential PET-OMat"}, "ground_state": {"method": "r²SCAN", "program": "dft", "energy_above_hull_meV_per_atom": 66, "magnetic_order": "ferromagnetic"}, "notes_on_the_results": {"notes": ["Spin–orbit coupling is added to the collinear state by second variation. In r²SCAN the spin moments within atomic spheres are Zr1 −0.21, Zr2 −0.32, Zr3 −0.26, Ta −0.10, Co1 1.44, Co2 1.36, Co3 1.42, Co4 1.41 μB. The magnetic atoms are taken to be those of Co1, Co2, Co3 and Co4.", "The spins come out lying in the plane at right angles to c. Along c they cost 0.0198 meV per magnetic atom more, so K = −0.155 MJ/m³, to within about 0.093 from the k-points and how they are summed. K is too near its error, so which direction is easier isn't settled.", "In meV per magnetic atom, the energy along a less that along c is made of −0.044 from spin–orbit coupling in second variation with smearing, +0.024 from removing the smearing and +0.000 from the dipolar fields between the atoms (without a sample's shape). Half the change in each element's spin–orbit energy is Zr +0.003, Ta −0.098, Co +0.046. That splits what two elements cause together equally between them, and would add up to the first part if second order were exact. The shares leave out what removing the smearing adds, so they are at best a rough guide to which element causes the anisotropy.", "Orbital moments are means over a site's atoms, projected on orthogonalised (Löwdin) atomic orbitals, in second variation, and positive where parallel to the atom's spin.", "The anisotropy field 2|K|/M would be 0.60 T, but no field, magnetic hardness or energy product is given as a value, since K's sign isn't settled.", "The dipolar part is summed over the spin density of the run without spin–orbit coupling. It leaves out each atom's field on itself, taking an atom to be all the points that lie nearest to it. With touching spheres as the atoms, it would be −0.0001 meV per magnetic atom, in place of −0.0002.", "In its projected form, r²SCAN sees the spin density only along the direction that is being tested, so a tilt of the spins away from that direction has no exchange field. Symmetry lets the spins cant when they lie along some of these directions. The projected form leaves out the energy of that canting, which can exceed the whole anisotropy, and reverse its sign.", "The finest k-mesh has 6,912 points. The directions' energies are summed on it by tetrahedra, which have no smearing but converge more slowly with the k-mesh. The density, the spin and orbital moments and the elements' shares have a Gaussian smearing of 0.1 eV. The PAW data and the cutoff, of 561 eV, are the defaults of the DFT code."]}, "run_times": {"this_property": ["r²SCAN single point (12 atoms, 256 k-points, spin-polarised): 37 s on 8 vCPUs (Intel Xeon).", "NumPy and SciPy, dipolar sum over the spin density: 4 s on 8 vCPUs (Intel Xeon).", "r²SCAN single point with force-theorem magnetic anisotropy, continued from the converged state, 2 runs (12 atoms, 256 k-points, spin-polarised): 3.3 min (2,048-point k-mesh for the non-self-consistent bands) and 13 min (6,912-point k-mesh for the non-self-consistent bands) on 8 vCPUs (Intel Xeon).", "Together these used 2.2 vCPU-hours."]}}